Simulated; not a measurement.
{"formula": "Y3AlO", "space_group": "Cmcm", "property": "plasma frequency and Fermi velocity", "method": {"name": "r²SCAN", "program": "The DFT code and BoltzTraP2 26.3.1", "known_error": "In our tests on 28 metals, its plasma frequencies missed the measured ones by 13% in the median and were mostly too high, most of all in the magnets Fe and FeSn, at 1.7 and 2.6 times the measured."}, "notes": ["BoltzTraP2 interpolated the bands from 596 irreducible k-points. The sums over the Fermi surface are at 300 K, without spin–orbit coupling. The plasma frequency is Drude's, unscreened. All electrons are taken to have one mean free path λ, which isn't calculated. Correlations that make electrons heavier are left out.", "These are the figures of the magnetic order that is given, and can change much with that order."], "values": {"plasma_frequency_eV": 2.79, "rms_fermi_velocity_1e5_m_per_s": 3.81, "resistivity_times_mean_free_path_1e-16_ohm_m2": 26.0, "lowest_plasma_frequency_eV": 0.78, "highest_plasma_frequency_eV": 4.39, "resistivity_times_mean_free_path_along_best_axis_1e-16_ohm_m2": 11.1, "resistivity_times_mean_free_path_along_worst_axis_1e-16_ohm_m2": 237}, "structure": {"cell": {"a": 3.636, "b": 12.391, "c": 9.582}, "sites": [["Y", "4c", 0, 0.046, 0.25], ["Y", "8f", 0, 0.3724, 0.0442], ["Al", "4c", 0, 0.7456, 0.25], ["O", "4a", 0, 0, 0]], "relaxed_in": "r²SCAN", "starting_structure": "a calculated one from the Alexandria database"}, "ground_state": {"method": "r²SCAN", "program": "dft", "energy_above_hull_meV_per_atom": 30, "magnetic_order": "antiferromagnetic"}, "notes_on_the_results": {"notes": ["The plasma frequency is 4.39 eV along a, 1.85 along c and 0.78 along b, with a root mean square of 2.79. On their own k-mesh, these sums have 0.44 states per eV and atom at the Fermi level.", "The resistivity times λ is 11.1 × 10⁻¹⁶ Ω m² along a, 46.4 along c and 237 along b, with a harmonic mean of 26.0.", "The remaining notes are on the crystal's structure and ground state.", "Another structure of this formula, one built by analogy with a form of La₃AlO, in space group Pm-3m, lies 18 meV per atom below the crystal.", "Each spin is spread over several atoms or lies between them. The spin density's absolute value adds up to 1.20 μB per formula unit, and the moments within atomic spheres, without their signs, to 0.27. The state that counts as parallel spins has a net moment of 0.64 μB per formula unit. DFT often gives a metal weak moments that the real one lacks, so this one's may not be real."]}, "run_times": {"this_property": ["r²SCAN single point with band energies (20 atoms, 216 k-points, bands at 40 k-points, spin-polarised): 1.8 min on 4 vCPUs (Intel Xeon).", "r²SCAN single point with band energies, 6 runs (20 atoms, 216 k-points, spin-polarised): from 64 s (bands at 228 k-points) to 3.1 min (bands at 320 k-points) on 16 vCPUs (Intel Xeon), summing to 10 min.", "BoltzTraP2, band interpolation and Boltzmann transport, 4 runs (20 atoms, 22 bands): from 5 s (40 irreducible k-points) to 13 s (596 irreducible k-points) on 4 vCPUs (AMD EPYC), summing to 31 s.", "Together these used 2.9 vCPU-hours."]}}